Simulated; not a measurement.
{"formula": "CaSnGeO5", "space_group": "C2/c", "property": "electronic permittivity and Born charges", "method": {"name": "HSE06 perturbation theory, with the ions held, on the structure from r²SCAN", "program": "dft", "known_error": "In our tests of HSE06 on 19 crystals without moments, the electronic permittivity was typically 2% from the measured one, and at worst 35% too low."}, "notes": ["The indices and the reflectance, at normal incidence, hold well below the gap and above the vibrations, and the polarisability is by Clausius and Mossotti's relation. A single permittivity is a mean over directions, and the single index and the reflectance follow from the mean electronic permittivity. The principal indices are listed lowest first, and the birefringence is their spread.", "Tensors have x along a and y in the plane of a and b, and a Born tensor is that of the atom at its site's listed position, with a row for each direction of the field. An element's sites are numbered in the structure's order.", "The structure's stability wasn't tested in HSE06.", "The values leave out spin–orbit coupling.", "The remaining notes are on the crystal's structure and ground state.", "The gap in r²SCAN is typically 20 to 30% too narrow, by our tests."], "caution": "Some of these results are doubtful; see the notes after them.", "values": {"electronic_permittivity": 3.31, "refractive_index": 1.82, "principal_refractive_indices": [1.794, 1.818, 1.844], "birefringence": 0.051, "reflectance_below_the_gap": 0.084, "electronic_polarisability_Å3_per_formula_unit": 10.7, "electronic_permittivity_tensor": [[3.22, 0, 0.02], [0, 3.4, 0], [0.02, 0, 3.3]], "born_charges_e": [{"site": "Ca", "mean": 2.48, "tensor": [[2.47, 0, 0.13], [0, 2.76, 0], [0.06, 0, 2.21]]}, {"site": "Sn", "mean": 4.22, "tensor": [[4.13, 0.26, -0.23], [0.34, 4.19, -0.12], [0.37, 0.06, 4.34]]}, {"site": "Ge", "mean": 3.26, "tensor": [[3.09, 0, 0.42], [0, 3.55, 0], [-0.23, 0, 3.15]]}, {"site": "O1", "mean": -2.03, "tensor": [[-1.61, 0, 0.54], [0, -2.01, 0], [0.44, 0, -2.49]]}, {"site": "O2", "mean": -1.98, "tensor": [[-1.83, 0.29, 0.15], [0.27, -2.29, -0.49], [0.17, -0.47, -1.83]]}, {"site": "O3", "mean": -1.98, "tensor": [[-2.21, -0.46, -0.58], [-0.42, -1.96, -0.25], [-0.49, -0.32, -1.78]]}]}, "structure": {"cell": {"a": 6.788, "b": 9.097, "c": 7.264, "beta": 113.49}, "sites": [["Ca", "4e", 0, 0.3324, 0.25], ["Sn", "4a", 0, 0, 0], ["Ge", "4e", 0, 0.6807, 0.25], ["O", "4e", 0, 0.085, 0.25], ["O", "8f", 0.1132, 0.2098, 0.6179], ["O", "8f", 0.1796, 0.4417, 0.9232]], "relaxed_in": "r²SCAN", "starting_structure": "a calculated one from the Alexandria database"}, "ground_state": {"method": "r²SCAN", "program": "dft", "energy_above_hull_meV_per_atom": 0, "magnetic_order": "none"}, "notes_on_the_results": {"notes": ["Those differ slightly, which adds to the error of any difference between the runs, and can by itself fail a check.", "The field's k-mesh was a little too coarse. So HSE06's response is corrected by two thirds of the change that r²SCAN shows from that mesh to a converged one, since HSE06's electronic permittivity changed by about that share in our tests. Uncorrected, the mean electronic permittivity is 3.29."]}, "run_times": {"this_property": ["HSE06 single point (16 atoms, 16 k-points): 10 s on 16 vCPUs (AMD EPYC).", "HSE06 DFPT permittivity and Born charges with their ground state (16 atoms, 16 k-points): 8.2 min on 16 vCPUs (AMD EPYC).", "r²SCAN DFPT permittivity and Born charges with their ground state (16 atoms, 16 k-points): 39 s on 16 vCPUs (AMD EPYC).", "r²SCAN DFPT permittivity and Born charges with their ground state (16 atoms, 48 k-points, further k-points of its own for the field's response): 20 s on 16 vCPUs (AMD EPYC).", "Together these used 2.5 vCPU-hours."]}}